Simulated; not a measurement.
{"formula": "SiC", "space_group": "P6_3mc", "property": "a dopant's or impurity's charge states, levels and formation energy", "of": {"defect": "Pb on C's site", "site": ["C", "2b", "1/3", "2/3", 0.4381]}, "series": ["Guests on C's site in SiC (P6_3mc)", "Pb on C's site in different crystals"], "results": {"r²SCAN": {"method": {"name": "r²SCAN supercell at one k-point, searched from several starting structures in PBEsol, corrected for its size, and set against HSE06's band edges, with the energies of the states that are stable or nearly so from a larger supercell of 184 atoms", "program": "VASP 6.6.1 for the supercells and the alignment of the band edges, and our DFT code for the host's permittivities, gap in HSE06 and competing phases, with our own scripts for the search, the relaxations and the size correction", "known_error": "As it's run here, against 16 measured levels of s and p elements on a site (12 in Si or Ge), this method was 0.09 eV off on average, or 7% of the gap (34% at worst), where guessing mid-gap is 31% off. That passed our mark. It gave no value for 2 more. The tests of the method as it's run here weren't blind: the calculation, and our rules for which values count, were refined after results on those cases had been seen, though nothing was fitted to them. Formation energies were checked only for 8 interstitial 3d metals in Si, and were 0.43 eV (16%) from measured ones on average, and mostly too low.", "formation_energies": "They are VASP's, all raised by 0.01 eV, which is our DFT code's difference from it on single points at a charge of 0, each with its own elements. That is because VASP's PAW files here are lighter."}, "values": {"host_band_gap_in_HSE06_eV": 3.14, "stable_charges": [3, 2, 1, 0], "transition_levels": [{"charges": "+3/+2", "above_valence_band_eV": 0.44, "below_conduction_band_eV": 2.7}, {"charges": "+2/+1", "above_valence_band_eV": 0.75, "below_conduction_band_eV": 2.39}, {"charges": "+1/0", "above_valence_band_eV": 1.27, "below_conduction_band_eV": 1.87}], "formation_energy_with_fermi_level_at_valence_band_top_eV": {"+5": 7.45, "+4": 6.87, "+3": 6.8, "+2": 7.24, "+1": 7.99, "0": 9.27, "-1": 12.72, "-2": 16.46}, "formation_energy_with_fermi_level_in_mid_gap_eV": 9.27, "growth_for_these_energies": {"favours_the_defect": "most", "chemical_potentials_from_elements_at_0_K_eV": {"Pb": 0.0, "C": -0.59}, "in_equilibrium_with": ["elemental Pb", "elemental Si"]}, "unpaired_electrons": {"+3": null, "+2": null, "+1": 1, "0": 0}, "capture_of_a_carrier": {"charge_before": 1, "captures": "electron", "zero_phonon_line_eV": 1.87, "relaxation_energy_eV": 0.35, "mean_phonon_energy_meV": 82, "huang_rhys_factor": 4.2, "classical_barrier_to_nonradiative_capture_eV": 1.67, "emission_peak_if_radiative_eV": 1.52, "emission_width_at_300_K_eV": 0.41}}, "bader_charges": {"method": "Bader's partition of r²SCAN's density in our DFT code, on VASP's structures and spins, in units of e. They are usually much smaller than formal charges.", "by_the_cell's_charge": {"+3": {"guest": -0.46, "atom_that_it_replaces": -2.89, "nearest_neighbours": [{"element": "Si", "count": 4, "mean_charge": 2.62, "in_the_perfect_crystal": 2.89}]}, "+2": {"guest": -0.91, "atom_that_it_replaces": -2.89, "nearest_neighbours": [{"element": "Si", "count": 4, "mean_charge": 2.62, "in_the_perfect_crystal": 2.89}]}, "+1": {"guest": -1.28, "atom_that_it_replaces": -2.89, "nearest_neighbours": [{"element": "Si", "count": 4, "mean_charge": 2.61, "in_the_perfect_crystal": 2.89}]}, "0": {"guest": -1.71, "atom_that_it_replaces": -2.89, "nearest_neighbours": [{"element": "Si", "count": 4, "mean_charge": 2.61, "in_the_perfect_crystal": 2.89}]}}}, "second_code": {"method": "Our DFT code repeated the stable states in r²SCAN as single points on VASP's structures and spins, with its own PAW files and its own energies of the elements. It then searched each for a lower electronic state, with the spin free and the atoms held. The structures, the band edges, any change in a larger supercell and any hydrogen-like estimate are taken from the first calculation, so those aren't checked.", "levels_above_valence_band": {"(+3/+2)": {"VASP_eV": 0.44, "dft_eV": 0.46, "difference_as_percent_of_the_gap": 0.7}, "(+2/+1)": {"VASP_eV": 0.75, "dft_eV": 0.77, "difference_as_percent_of_the_gap": 0.7}, "(+1/0)": {"VASP_eV": 1.27, "dft_eV": 1.28, "difference_as_percent_of_the_gap": 0.1}}, "formation_energy_from_the_elements_in_mid_gap": {"VASP_eV": 9.84, "dft_eV": 9.86, "difference_as_percent": 0.1}, "search_by_charge": {"+3": "It found no state more than 0.05 eV lower.", "+2": "It found no state more than 0.05 eV lower.", "+1": "It found no state more than 0.05 eV lower.", "0": "It found no state more than 0.05 eV lower."}}, "g0w0": {"method": "Our DFT code ran G₀W₀ from r²SCAN, without spin–orbit coupling, on the host's own cell, with a k-mesh of 6×6×2, and on the defect's closed shells, with the supercell's 96 sites and one k-point. A closed shell's quasiparticle gives the level with the atoms held, and our own code corrects that for the cell's size, taking its charge as a point. VASP's energy of the relaxation that follows is added where an electron leaves, and subtracted where one arrives. A level that takes several electrons at once is the mean of its steps. These levels weren't converged in the cell's size or checked against measurements, and a d or f level can depend strongly on the functional from which G₀W₀ starts.", "host's_gap_eV": 3.47, "levels": {"(+3/+2)": {"r²SCAN's_level_as_percent_of_HSE06's_gap": 14, "G₀W₀'s_level_above_its_valence_band_eV": 0.36, "as_percent_of_its_gap": 10, "steps": [{"from_charge": 2, "to_charge": 3, "G₀W₀'s_level_with_the_atoms_held_eV": -0.1, "r²SCAN's_relaxation_energy_eV": 0.32, "change_in_a_larger_supercell_eV": 0.14}]}, "(+2/+1)": {"r²SCAN's_level_as_percent_of_HSE06's_gap": 24, "G₀W₀'s_level_above_its_valence_band_eV": 0.68, "as_percent_of_its_gap": 20, "steps": [{"from_charge": 2, "to_charge": 1, "G₀W₀'s_level_with_the_atoms_held_eV": 1.07, "r²SCAN's_relaxation_energy_eV": 0.35, "change_in_a_larger_supercell_eV": -0.04}]}, "(+1/0)": {"r²SCAN's_level_as_percent_of_HSE06's_gap": 41, "G₀W₀'s_level_above_its_valence_band_eV": 1.19, "as_percent_of_its_gap": 34, "steps": [{"from_charge": 0, "to_charge": 1, "G₀W₀'s_level_with_the_atoms_held_eV": 0.94, "r²SCAN's_relaxation_energy_eV": 0.32, "change_in_a_larger_supercell_eV": -0.07}]}}}}, "HSE06": {"method": {"name": "HSE06 supercell at one k-point, with the atoms relaxed from where r²SCAN left them after a search in PBEsol, and corrected for its size, with r²SCAN's changes of energy in a larger supercell of 184 atoms", "program": "Our DFT code, after the semilocal runs in VASP 6.6.1, with our own scripts for the search, the relaxations and the size correction", "known_error": "As it's run here, against 18 measured levels of s and p elements on a site (13 in Si or Ge), this method was 0.08 eV off on average, or 9% of the gap (36% at worst), and mostly too high, where guessing mid-gap is 32% off. That passed our mark. The tests of the method as it's run here weren't blind: the calculation, and our rules for which values count, were refined after results on those cases had been seen, though nothing was fitted to them."}, "values": {"host_band_gap_eV": 3.14, "stable_charges": [3, 2, 1, 0], "transition_levels": [{"charges": "+3/+2", "above_valence_band_eV": 0.25, "below_conduction_band_eV": 2.89}, {"charges": "+2/+1", "above_valence_band_eV": 0.61, "below_conduction_band_eV": 2.53}, {"charges": "+1/0", "above_valence_band_eV": 1.07, "below_conduction_band_eV": 2.07}]}}, "DD-RSH-CAM": {"method": {"name": "DD-RSH-CAM supercell at one k-point, with the atoms relaxed from where r²SCAN left them after a search in PBEsol, and corrected for its size, with r²SCAN's changes of energy in a larger supercell of 184 atoms", "program": "Our DFT code, after the semilocal runs in VASP 6.6.1, with our own scripts for the search, the relaxations and the size correction", "known_error": "As it's run here, against 16 measured levels of s and p elements on a site (13 in Si or Ge), this method was 0.10 eV off on average, or 10% of the gap (42% at worst), and mostly too high, where guessing mid-gap is 31% off. That passed our mark. It gave no value for 2 more. The tests of the method as it's run here weren't blind: the calculation, and our rules for which values count, were refined after results on those cases had been seen, though nothing was fitted to them."}, "values": {"host_band_gap_eV": 3.34, "stable_charges": [3, 2, 1, 0], "transition_levels": [{"charges": "+3/+2", "above_valence_band_eV": 0.42, "below_conduction_band_eV": 2.91}, {"charges": "+2/+1", "above_valence_band_eV": 0.79, "below_conduction_band_eV": 2.55}, {"charges": "+1/0", "above_valence_band_eV": 1.25, "below_conduction_band_eV": 2.09}], "capture_of_a_carrier": {"charge_before": 1, "captures": "electron", "zero_phonon_line_eV": 2.09, "relaxation_energy_eV": 0.36, "mean_phonon_energy_meV": 82, "huang_rhys_factor": 4.5, "classical_barrier_to_nonradiative_capture_eV": 2.04, "emission_peak_if_radiative_eV": 1.73, "emission_width_at_300_K_eV": 0.42}}}}, "formation_energy_from_the_elements_in_mid_gap": {"about": "The guest comes from its element at 0 K, and any atom that it replaces returns to its own, so no compound limits their chemical potentials. The Fermi level is in the middle of HSE06's gap, and each method has its own lowest charge there. The elements have r²SCAN's structures and magnetic orders in each method, but for weak moments and moves worth under 0.05 eV, and any change that r²SCAN found in a larger supercell is added in each. Unless it's noted otherwise, the r²SCAN and rev-vdW-DF2 values are VASP's, shifted by our DFT code's difference from it on single points in r²SCAN. The HSE06 value comes from the same code and supercells as its levels, with no dispersion forces. The rev-vdW-DF2 value comes from single points in VASP on r²SCAN's structures and spins, at each charge within 0.5 eV of the lowest in r²SCAN. HSE06's and rev-vdW-DF2's formation energies haven't been checked against measurements.", "r²SCAN": {"program": "VASP, shifted towards our DFT code", "charge": 0, "energy_eV": 9.86}, "HSE06": {"program": "our DFT code", "charge": 0, "energy_eV": 9.57, "by_charge_with_fermi_level_at_valence_band_top_eV": {"+3": 7.63, "+2": 7.89, "+1": 8.5, "0": 9.57}}, "rev-vdW-DF2": {"program": "VASP, shifted towards our DFT code", "charge": 0, "energy_eV": 9.63}, "agreement": {"on_the_sign": "they agree", "spread_eV": 0.29, "spread_as_percent_of_the_mean_size": 3}}, "explaining_quantities": {"about": "These are for the first supercell, and the charges that came out stable, except those whose energy is only an estimate. Each functional relaxes from the last one's structure, and stops once it's predicted to gain under 8 meV more (16 in r²SCAN, after its first step), so distances may be a few hundredths of an Å off its own minimum, or still the last one's. One k-point can split bonds that should be equal, by as much as 6% for a soft centre in a narrow gap, and so a splitting of that size doesn't show a real distortion. A guest's move off its site may be false too. Orbitals are Kohn–Sham ones at the supercell's one k-point, which misses the band edges, and count from that functional's own valence-band top with no correction for the cell's charge, so they aren't transition levels. The nearest atoms needn't all be bonded.", "host_band_edges_on_r²SCAN's_structure_with_the_mean_potentials_aligned": {"r²SCAN": {"valence_band_top_eV": 0.0, "conduction_band_bottom_eV": 2.61}, "HSE06": {"valence_band_top_eV": -0.48, "conduction_band_bottom_eV": 2.66}}, "host_static_permittivity_in_r²SCAN_principal_values": [9.8, 9.8, 10.4], "r²SCAN": {"moments_and_shares": "within VASP's atomic spheres", "nearest_atoms_of_the_replaced_atom_Å": {"Si": [1.88, 1.88, 1.88, 1.89]}, "by_charge": {"+3": {"is_settled": false, "nearest_atoms_Å": {"Si": [2.35, 2.41, 2.42, 2.44]}, "guest_off_its_site_Å": 0.08, "largest_move_of_a_host_atom_Å": 0.54, "the_cell's_moment_μB": 1, "moment_on_the_guest_μB": 0.22, "highest_filled_orbital": {"eV": 0.29, "percent_on_the_guest": 31}, "lowest_empty_orbital": {"eV": 0.79, "percent_on_the_guest": 33}}, "+2": {"is_settled": false, "nearest_atoms_Å": {"Si": [2.34, 2.34, 2.4, 2.41]}, "guest_off_its_site_Å": 0.07, "largest_move_of_a_host_atom_Å": 0.5, "the_cell's_moment_μB": 0, "highest_filled_orbital": {"eV": 0.46, "percent_on_the_guest": 34}, "lowest_empty_orbital": {"eV": 0.96, "percent_on_the_guest": 33}}, "+1": {"nearest_atoms_Å": {"Si": [2.32, 2.32, 2.35, 2.36]}, "guest_off_its_site_Å": 0.05, "largest_move_of_a_host_atom_Å": 0.47, "the_cell's_moment_μB": 1, "moment_on_the_guest_μB": 0.22, "highest_filled_orbital": {"eV": 0.63, "percent_on_the_guest": 35}, "lowest_empty_orbital": {"eV": 1.19, "percent_on_the_guest": 35}}, "0": {"nearest_atoms_Å": {"Si": [2.31, 2.31, 2.31, 2.32]}, "guest_off_its_site_Å": 0.02, "largest_move_of_a_host_atom_Å": 0.44, "the_cell's_moment_μB": 0, "highest_filled_orbital": {"eV": 0.9, "percent_on_the_guest": 34}, "lowest_empty_orbital": {"eV": 2.81, "percent_on_the_guest": 7}}}}, "HSE06": {"moments_and_shares": "Hirshfeld's and Voronoi's, in our DFT code", "nearest_atoms_of_the_replaced_atom_Å": {"Si": [1.88, 1.88, 1.88, 1.89]}, "by_charge": {"+3": {"nearest_atoms_Å": {"Si": [2.32, 2.43, 2.45, 2.47]}, "guest_off_its_site_Å": 0.11, "largest_move_of_a_host_atom_Å": 0.54, "the_cell's_moment_μB": 1, "moment_on_the_guest_μB": 0.28, "highest_filled_orbital": {"eV": 0.36, "percent_on_the_guest": 20}, "lowest_empty_orbital": {"eV": 1.34, "percent_on_the_guest": 23}}, "+2": {"nearest_atoms_Å": {"Si": [2.34, 2.34, 2.42, 2.44]}, "guest_off_its_site_Å": 0.09, "largest_move_of_a_host_atom_Å": 0.51, "the_cell's_moment_μB": 0, "highest_filled_orbital": {"eV": 0.52, "percent_on_the_guest": 22}, "lowest_empty_orbital": {"eV": 1.6, "percent_on_the_guest": 21}}, "+1": {"nearest_atoms_Å": {"Si": [2.33, 2.33, 2.37, 2.39]}, "guest_off_its_site_Å": 0.06, "largest_move_of_a_host_atom_Å": 0.48, "the_cell's_moment_μB": 1, "moment_on_the_guest_μB": 0.26, "highest_filled_orbital": {"eV": 0.74, "percent_on_the_guest": 20}, "lowest_empty_orbital": {"eV": 1.75, "percent_on_the_guest": 22}}, "0": {"no_atom_moved_in_this_functional": true, "nearest_atoms_Å": {"Si": [2.31, 2.31, 2.31, 2.32]}, "guest_off_its_site_Å": 0.02, "largest_move_of_a_host_atom_Å": 0.44, "the_cell's_moment_μB": 0, "highest_filled_orbital": {"eV": 0.93, "percent_on_the_guest": 21}, "lowest_empty_orbital": {"eV": 3.35, "percent_on_the_guest": 2}}}}, "DD-RSH-CAM": {"moments_and_shares": "Hirshfeld's and Voronoi's, in our DFT code", "nearest_atoms_of_the_replaced_atom_Å": {"Si": [1.88, 1.88, 1.88, 1.89]}, "by_charge": {"+3": {"nearest_atoms_Å": {"Si": [2.34, 2.43, 2.45, 2.48]}, "guest_off_its_site_Å": 0.1, "largest_move_of_a_host_atom_Å": 0.55, "the_cell's_moment_μB": 1, "moment_on_the_guest_μB": 0.27, "highest_filled_orbital": {"eV": 0.42, "percent_on_the_guest": 20}, "lowest_empty_orbital": {"eV": 1.64, "percent_on_the_guest": 22}}, "+2": {"nearest_atoms_Å": {"Si": [2.35, 2.35, 2.42, 2.45]}, "guest_off_its_site_Å": 0.09, "largest_move_of_a_host_atom_Å": 0.52, "the_cell's_moment_μB": 0, "highest_filled_orbital": {"eV": 0.57, "percent_on_the_guest": 22}, "lowest_empty_orbital": {"eV": 1.9, "percent_on_the_guest": 21}}, "+1": {"nearest_atoms_Å": {"Si": [2.32, 2.33, 2.36, 2.38]}, "guest_off_its_site_Å": 0.05, "largest_move_of_a_host_atom_Å": 0.48, "the_cell's_moment_μB": 1, "moment_on_the_guest_μB": 0.26, "highest_filled_orbital": {"eV": 0.73, "percent_on_the_guest": 20}, "lowest_empty_orbital": {"eV": 2.0, "percent_on_the_guest": 22}}, "0": {"nearest_atoms_Å": {"Si": [2.32, 2.32, 2.32, 2.34]}, "guest_off_its_site_Å": 0.01, "largest_move_of_a_host_atom_Å": 0.46, "the_cell's_moment_μB": 0, "highest_filled_orbital": {"eV": 1.0, "percent_on_the_guest": 21}, "lowest_empty_orbital": {"eV": 3.55, "percent_on_the_guest": 2}}}}}, "structure": {"host": {"relaxed_in": "r²SCAN", "relaxed_by": "our DFT code", "cell": {"a": 3.078, "c": 10.077}, "sites": [["Si", "2a", 0, 0, 0], ["Si", "2b", "1/3", "2/3", 0.2501], ["C", "2a", 0, 0, 0.1874], ["C", "2b", "1/3", "2/3", 0.4381]], "starting_structure": "a calculated one from the Alexandria database"}, "defect_in_r²SCAN": {"supercell_vectors_Å": [[0.0, 0.0, 10.077], [9.233, 5.331, 0.0], [0.0, 10.662, 0.0]], "the_16_nearest_atoms_from_the_guest_by_charge_Å": {"+3, not settled": [["Si", 0.03, 0.02, -2.35], ["Si", 1.94, 1.13, 0.89], ["Si", -0.05, -2.24, 0.94], ["Si", -1.97, 1.09, 0.94], ["C", 1.52, -2.65, 0.07], ["C", -1.54, 2.65, 0.07], ["C", 0.0, -1.83, -2.55], ["C", 3.14, 0.01, 0.06], ["C", -1.59, 0.92, -2.55], ["C", -3.14, 0.0, 0.07], ["C", -1.58, -2.72, 0.07], ["C", 1.58, 2.73, 0.06], ["C", 1.62, 0.94, -2.57], ["C", 1.58, 0.92, 2.67], ["C", -0.01, -1.82, 2.7], ["C", -1.58, 0.91, 2.69]], "+2, not settled": [["Si", 1.88, 1.1, 0.86], ["Si", -0.03, -0.02, -2.34], ["Si", -0.13, -2.23, 0.88], ["Si", -2.0, 1.02, 0.89], ["C", 1.48, -2.65, 0.05], ["C", -1.56, 2.61, 0.05], ["C", 3.15, 0.0, 0.05], ["C", 1.57, 0.91, -2.58], ["C", 1.57, 2.75, 0.05], ["C", -1.63, 0.9, -2.58], ["C", -0.04, -1.86, -2.58], ["C", -3.21, -0.03, 0.05], ["C", -1.64, -2.78, 0.05], ["C", -0.04, -1.84, 2.66], ["C", 1.58, 0.92, 2.67], ["C", -1.61, 0.89, 2.66]], "+1": [["Si", 1.87, 1.1, 0.83], ["Si", -0.02, 0.0, -2.32], ["Si", -0.07, -2.19, 0.84], ["Si", -1.94, 1.06, 0.84], ["C", 1.53, -2.72, 0.04], ["C", -1.59, 2.7, 0.04], ["C", 3.15, 0.01, 0.04], ["C", 1.58, 0.92, -2.59], ["C", 1.58, 2.76, 0.04], ["C", -0.03, -1.85, -2.59], ["C", -1.62, 0.92, -2.59], ["C", -3.2, 0.0, 0.04], ["C", -1.62, -2.77, 0.04], ["C", 1.58, 0.92, 2.65], ["C", -0.03, -1.84, 2.65], ["C", -1.61, 0.91, 2.65]], "0": [["Si", 0.0, -2.17, 0.78], ["Si", 1.88, 1.08, 0.78], ["Si", -1.88, 1.09, 0.78], ["Si", 0.0, 0.0, -2.32], ["C", 1.6, 2.76, 0.01], ["C", -1.58, -2.77, 0.01], ["C", -3.19, 0.01, 0.01], ["C", 3.19, 0.01, 0.01], ["C", -1.61, 2.76, 0.01], ["C", 1.59, -2.77, 0.01], ["C", 1.6, 0.92, -2.61], ["C", 0.0, -1.85, -2.62], ["C", -1.6, 0.92, -2.62], ["C", 0.0, -1.85, 2.62], ["C", 1.6, 0.93, 2.62], ["C", -1.6, 0.93, 2.62]]}}}, "notes": {"on all the methods": ["Charges from +6 to −2 were calculated, in a supercell of 96 atoms whose images lie 10.1 Å apart. There, at one mean-value k-point, away from Γ, VASP relaxed 104 defect structures with PBEsol, and then, with r²SCAN, the best at each charge that the defect held. A relaxation stops, often at its first step in the second functional, once it is predicted to gain under 4 meV more in the first or 8 meV in the second (16 after its first step), and that gain is counted. One that runs out of steps may have up to 50 meV left. The size correction (after Kumagai and Oba) uses a static permittivity of 9.8 to 10.4 by axis. Of the structures in PBEsol, 24 began from random distortions on the reported site, at charges of +4, +3, +2, +1, 0 and −1. Where PBEsol left other forms near the best there, the lowest few were relaxed in r²SCAN too. That stage found no clearly lower state that is counted. Each of two sites of C had its own search through the charges. The numbers here are for the site C2, on which the defect costs least in r²SCAN, to within 0.1 eV, in mid-gap.", "The levels on the other site are only for information, and are from r²SCAN's energies in the first supercell, counted from HSE06's valence-band top. On C1 it costs 0.11 eV more in mid-gap, and has (+4/+3) at 0.14 eV; (+3/+2) at 0.49 eV; (+2/+1) at 0.88 eV; (+1/0) at 1.35 eV.", "An electron that might trap itself beside it wasn't sought.", "Only the nearest neighbours are listed, so longer bonds may be left out.", "An element's sites are numbered in the order in which the structure lists them.", "Every value leaves out spin–orbit coupling, which in r²SCAN hardly changes the host's gap.", "The host was relaxed with its symmetry kept. On a coarser k-mesh that both codes took, VASP's gap with the supercell's PAW files differs from our DFT code's in HSE06 by +0.004 eV (+0.1%), and in DD-RSH-CAM by +0.027 eV (+0.8%).", "DD-RSH-CAM's share of exact exchange comes from the electronic permittivity in r²SCAN, and wasn't made self-consistent. Fitted to the screening in the random-phase approximation on r²SCAN's bands, its inverse range is 1.45 Å⁻¹.", "The search can still miss a lower structure. In 91 settled defects of a random sample, twelve further random starting structures at each charge that they held lowered the least energy at some Fermi level by over 0.1 eV in 11, in r²SCAN's first supercell. The median of those falls was 0.4 eV (17% of the gap), and the largest 1.9 eV. Counting unstable charges too, 27 of 424 states fell by over 0.1 eV. This record's values include no such further random structures.", "To scale any error here, 0.1 eV is 3.2% of this crystal's gap in HSE06. The tests and other runs of ours that the methods' notes cite mostly used earlier builds of the programs."], "on r²SCAN": ["Aligned by the mean electrostatic potential, HSE06's valence-band top lies 0.48 eV below r²SCAN's, and its conduction-band bottom 0.05 eV above r²SCAN's, whose gap is 2.61 eV with the supercell's settings. Unless it is said below, a deep level stays put while those edges move, so its depth changes by that edge's shift.", "With r²SCAN, VASP also relaxed the states that are stable or nearly so in a larger supercell, of 184 atoms whose images lie 13.0 Å apart, and corrected them likewise. That changed their energies by −0.20 eV at +4, −0.13 eV at +3, +0.01 eV at +2, −0.02 eV at +1, −0.01 eV at +1 with the hole trapped, −0.09 eV at 0 and −0.02 eV at −1. The results include those changes, while the structures and the relaxation that follows a capture are the first cell's. Any other charge takes the change of the nearest one that was repeated without a trapped carrier. Counting from the valence-band top, the first cell alone gave (+3/+2) at 0.30 eV; (+2/+1) at 0.79 eV; (+1/0) at 1.34 eV. A still larger cell might move (+3/+2) by up to as much again, either way.", "No negative state was found to be stable in the gap (though the crossing (0/−1) lies only 0.32 eV inside the conduction band).", "At a charge of 0, it has 4 Si at 2.31 Å, where C had 4 Si at 1.89 Å. At a charge of +1, with one unpaired electron and 33% of the atoms' spin on one Pb, it has 4 Si at 2.32 to 2.36 Å, where C had 4 Si at 1.89 Å. At a charge of +2, it has 4 Si at 2.34 to 2.41 Å, where C had 4 Si at 1.89 Å. At a charge of +3, with one unpaired electron and 35% of the atoms' spin on one Pb, it has 4 Si at 2.35 to 2.44 Å, where C had 4 Si at 1.89 Å.", "At a charge of +1 the defect can capture an electron from the conduction-band bottom, which frees 1.87 eV. The atoms then move, by 0.9 amu^½ Å in mass-weighted distance, and give 0.35 eV to phonons, so the emission peaks at 1.52 eV. Of that relaxation, 0.10 eV is the correction for the cell's size, mostly for the ions' polarisation beyond it. The motion and its forces are only those within the cell. By the forces that set off that motion, the phonons' mean energy is 82 meV, and so the Huang–Rhys factor is 4.2. That makes the band 0.40 eV wide at half its height in the cold, and 0.41 eV at 300 K. The two states' parabolas cross 1.7 eV up, which is the classical barrier to capture without light. Any error in HSE06's gap passes into these energies. Stiff modes rule the phonons' mean energy, so the Huang–Rhys factor is a lower bound. In our tests of an earlier version of this method in GaN, emission peaks were 0.15 to 0.9 eV too low, or 4 to 26% of its gap.", "The spin isn't settled, since in the first supercell, with three unpaired electrons the charge of +3 lies only about 0.02 eV higher than with one; and with two unpaired electrons the charge of +2 lies only about 0.01 eV higher than with none. Spin–orbit coupling is left out, and could move a level in the 6p shell of Pb by half an eV or more, though hardly one in its 6s shell.", "With the Fermi level at the valence-band top, the formation energy is 8.34 eV at a charge of +6. By these runs that charge is never stable, and in a larger cell the defect may not keep it.", "The supercell's shape and volume were held, and the strain around this Pb reaches its images, so the formation energies may be too high or too low.", "At a charge of +5, +4, −1 and −2, where it isn't stable, the last carriers may be the band's own, which only so small a cell holds near the defect. The size correction reaches 5.5 eV in the first supercell, so the energy at a charge of +5, +4 and +3 is less sure. The level (+3/+2) lies inside r²SCAN's own valence band, and would leave the gap if it moved with that edge to HSE06's. HSE06 often makes so wide a gap too narrow, by a few tenths of an eV or, in the widest, by over 2 eV, so levels may lie further from one edge or both than is given, and one just inside the true gap may be missed. The edges' error also passes into the formation energies of charged states, and of those with a shallow or localised carrier.", "The chemical potentials rest on energies at 0 K in r²SCAN, by our DFT code, of the elements, the host and any competing phases, each relaxed within its symmetry and searched for lower magnetic states in small cells. Those phases were picked from lists of known and predicted crystals by earlier calculations and learned potentials' estimates, so one may have been missed. Unmeasured cells that seem to be only the host with a little of the guest weren't counted."], "on HSE06": ["Our DFT code then relaxed the perfect cell and 13 of the defect's structures in HSE06, on the same lattice. The perfect cell's atoms hardly moved. The valence-band top and the gap of 3.14 eV are HSE06's by our DFT code for the crystal's own cell, whose atoms were relaxed likewise, but on a k-mesh and with its symmetry kept. That hardly changed the gap.", "At each structure's end our DFT code searched for a lower electronic state, with the net spin free. The atoms were held in that search, so it can miss a state that is lower only once they have moved. For the states that count it found none more than 0.03 eV lower.", "With r²SCAN, VASP also relaxed the states that are stable or nearly so in a larger supercell, of 184 atoms whose images lie 13.0 Å apart, and corrected them likewise. That changed their energies by −0.20 eV at +4, −0.13 eV at +3, +0.01 eV at +2, −0.02 eV at +1, −0.09 eV at 0 and −0.02 eV at −1. HSE06 wasn't run in that cell, and its energies at those charges are given the same changes. A still larger cell might move a level by up to as much again, either way. Any other charge takes the change of the nearest one that was repeated without a trapped carrier. Where its own hole is spread and not trapped, that state takes the change of the one without it.", "No negative state was found to be stable in the gap (though the crossing (0/−1) lies only 0.23 eV inside the conduction band).", "Counting from the valence-band top, the study from r²SCAN's energies, in the same gap, has (+3/+2) at 0.44 eV; (+2/+1) at 0.75 eV; (+1/0) at 1.27 eV.", "At a charge of 0, it has 4 Si at 2.31 Å, where C had 4 Si at 1.89 Å. At a charge of +1, with one unpaired electron and 39% of the atoms' spin on one Pb and one Si, it has 4 Si at 2.33 to 2.39 Å, where C had 4 Si at 1.89 Å. At a charge of +2, it has 4 Si at 2.34 to 2.44 Å, where C had 4 Si at 1.89 Å. At a charge of +3, with one unpaired electron and 42% of the atoms' spin on one Pb and one Si, it has 4 Si at 2.32 to 2.47 Å, where C had 4 Si at 1.89 Å.", "The defect's own relaxation in HSE06 gained 0.04 eV at +6, 0.05 eV at +5, 0.02 eV at +4, 0.02 eV at +3, 0.01 eV at +2, 0.00 eV at +1, 0.00 eV at 0, 0.01 eV at −1 and 0.01 eV at −2.", "Of that relaxation, 0.10 eV is the correction for the cell's size, mostly for the ions' polarisation beyond it. The motion and its forces are only those within the cell. By the forces that set off that motion, the phonons' mean energy is 79 meV, and so the Huang–Rhys factor is 5.4. That makes the band 0.43 eV wide at half its height in the cold, and 0.45 eV at 300 K. The two states' parabolas cross 1.6 eV up, which is the classical barrier to capture without light. Any error in HSE06's gap passes into these energies. Stiff modes rule the phonons' mean energy, so the Huang–Rhys factor is a lower bound. This hybrid's light, as it's calculated here, wasn't checked against measurement.", "Spin–orbit coupling is left out, and could move a level in the 6p shell of Pb by half an eV or more, though hardly one in its 6s shell. That near the valence-band top, and at so high a charge, (+3/+2) may not lie in the gap at all, given the error of the correction for the cell's size.", "HSE06 often makes so wide a gap too narrow, by a few tenths of an eV or, in the widest, by over 2 eV, so levels may lie further from one edge or both than is given, and one just inside the true gap may be missed."], "on DD-RSH-CAM": ["Our DFT code then relaxed the perfect cell and 13 of the defect's structures in DD-RSH-CAM, on the same lattice. The perfect cell's atoms hardly moved. The valence-band top and the gap of 3.34 eV are DD-RSH-CAM's by our DFT code for the crystal's own cell, whose atoms were relaxed likewise, but on a k-mesh and with its symmetry kept. That hardly changed the gap. DD-RSH-CAM's share of exact exchange falls from 100% at short range to 15% at long range, which is the inverse of the crystal's electronic permittivity, and is half way between at 0.3 Å.", "At each structure's end our DFT code searched for a lower electronic state, with the net spin free. The atoms were held in that search, so it can miss a state that is lower only once they have moved. For the states that count it found none more than 0.03 eV lower.", "With r²SCAN, VASP also relaxed the states that are stable or nearly so in a larger supercell, of 184 atoms whose images lie 13.0 Å apart, and corrected them likewise. That changed their energies by −0.20 eV at +4, −0.13 eV at +3, +0.01 eV at +2, −0.02 eV at +1, −0.09 eV at 0 and −0.02 eV at −1. DD-RSH-CAM wasn't run in that cell, and its energies at those charges are given the same changes. A still larger cell might move a level by up to as much again, either way. Any other charge takes the change of the nearest one that was repeated without a trapped carrier. Where its own hole is spread and not trapped, that state takes the change of the one without it.", "As the Fermi level rises through the gap, the defect's charge goes from +3 to +2, then +1, then 0. (+3/+2) lies 0.42 eV above the valence-band top and 2.91 eV below the conduction-band bottom. (+2/+1) lies 0.79 eV above the valence-band top and 2.55 eV below the conduction-band bottom. (+1/0) lies 1.25 eV above the valence-band top and 2.09 eV below the conduction-band bottom. No negative state was found to be stable in the gap (though the crossing (0/−2) lies only 0.24 eV inside the conduction band).", "Counting from the valence-band top, the study from r²SCAN's energies, in HSE06's gap of 3.1 eV, has (+3/+2) at 0.44 eV; (+2/+1) at 0.75 eV; (+1/0) at 1.27 eV. That puts (+3/+2) 2.70 eV, (+2/+1) 2.39 eV and (+1/0) 1.87 eV below HSE06's conduction-band bottom.", "At a charge of 0, it has 4 Si at 2.32 Å, where C had 4 Si at 1.89 Å. At a charge of +1, with one unpaired electron and 38% of the atoms' spin on one Pb and one Si, it has 4 Si at 2.32 to 2.38 Å, where C had 4 Si at 1.89 Å. At a charge of +2, it has 4 Si at 2.35 to 2.45 Å, where C had 4 Si at 1.89 Å. At a charge of +3, with one unpaired electron and 41% of the atoms' spin on one Pb and one Si, it has 4 Si at 2.34 to 2.48 Å, where C had 4 Si at 1.89 Å.", "In DD-RSH-CAM some of the charge is in a band at a charge of −1, so that state is left out.", "The defect's own relaxation in DD-RSH-CAM gained 0.05 eV at +6, 0.06 eV at +5, 0.02 eV at +4, 0.02 eV at +3, 0.02 eV at +2, 0.01 eV at +1, 0.00 eV at 0 and 0.01 eV at −2.", "At a charge of +1 the defect can capture an electron from the conduction-band bottom, which frees 2.09 eV. The atoms then move, by 0.9 amu^½ Å in mass-weighted distance, and give 0.36 eV to phonons, so the emission peaks at 1.73 eV. Of that relaxation, 0.10 eV is the correction for the cell's size, mostly for the ions' polarisation beyond it. The motion and its forces are only those within the cell. By the forces that set off that motion, the phonons' mean energy is 82 meV, and so the Huang–Rhys factor is 4.5. That makes the band 0.41 eV wide at half its height in the cold, and 0.42 eV at 300 K. The two states' parabolas cross 2.0 eV up, which is the classical barrier to capture without light. Any error in DD-RSH-CAM's gap passes into these energies. Stiff modes rule the phonons' mean energy, so the Huang–Rhys factor is a lower bound. This hybrid's light, as it's calculated here, wasn't checked against measurement.", "Spin–orbit coupling is left out, and could move a level in the 6p shell of Pb by half an eV or more, though hardly one in its 6s shell."]}, "run_times": ["HSE06 single point, with a search for lower states, in our DFT code (96 atoms): 147 s on 8 vCPUs (AMD EPYC).", "HSE06 relaxation, with a search for lower states, in our DFT code, 6 runs (96 atoms): 65 to 931 s each on 8 vCPUs (AMD EPYC).", "HSE06 band edges of the host in our DFT code, 2 runs (8 atoms): 6 to 9 s each on 16 vCPUs (AMD EPYC).", "HSE06 relaxation of the host's own cell in our DFT code (8 atoms): 11 s on 8 vCPUs (AMD EPYC).", "HSE06 relaxation, with a search for lower states, in our DFT code, 8 runs (96 atoms): 13 to 20 s each on one H200.", "DD-RSH-CAM single point, with a search for lower states, in our DFT code (96 atoms): 237 s on 8 vCPUs (AMD EPYC).", "DD-RSH-CAM relaxation, with a search for lower states, in our DFT code (96 atoms): 75 s on 8 vCPUs (AMD EPYC).", "DD-RSH-CAM band edges of the host in our DFT code, 2 runs (8 atoms): 7 to 9 s each on 16 vCPUs (AMD EPYC).", "DD-RSH-CAM relaxation of the host's own cell in our DFT code (8 atoms): 19 s on 8 vCPUs (AMD EPYC).", "DD-RSH-CAM relaxation, with a search for lower states, in our DFT code, 13 runs (96 atoms): 17 to 53 s each on one H200.", "HSE06 single point, with a search for lower states, in our DFT code (96 atoms): 11 s on one H200.", "DD-RSH-CAM single point, with a search for lower states, in our DFT code (96 atoms): 12 s on one H200.", "HSE06 single point of a reference in our DFT code, 2 runs (1 to 4 atoms): 16 to 17 s each on 8 vCPUs (AMD EPYC, Intel Xeon).", "r²SCAN single point, with a search for lower states, in our DFT code, 5 runs (96 atoms): 32 to 126 s each on 8 vCPUs (AMD EPYC, Intel Xeon).", "r²SCAN single point of a reference in our DFT code, 2 runs (1 to 4 atoms): 4 s each on 8 vCPUs (AMD EPYC, Intel Xeon).", "G₀W₀ of the host in our DFT code (8 atoms): 7 s on 16 vCPUs (AMD EPYC).", "G₀W₀ of a doped supercell in our DFT code, 2 runs (96 atoms): 59 to 68 s each on 16 vCPUs (Intel Xeon)."]}